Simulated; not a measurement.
{"formula": "ScTiGe", "space_group": "P4/nmm", "property": "magnetic ground state among collinear orders", "method": {"name": "r²SCAN", "program": "dft", "known_error": "On metals with no moment on V to Ni or in an f shell in our tests, it told rightly whether a magnet has a net moment or is an antiferromagnet in 4 of 7, gave moments to 7 of 18 that have no magnetic order, and made weak magnets' moments several times too large. Its competing phases and elements may have used any of our builds. Put on one zero, their energies agreed within 0.13 meV per atom in nine of ten, but about one magnetic run in fifty ended in another state."}, "notes": ["The moments are spins alone, and a site's is that within a sphere whose radius is about 0.4 of its atom's shortest bond.", "r²SCAN can give a metal moments that are too large, or that the real one lacks, and can choose the wrong order."], "caution": "Some of these results are doubtful; see the notes after them.", "values": {"magnetic_order": "antiferromagnetic", "kind_of_order_is_decided_in_this_method": false, "net_moment_μB_per_formula_unit": 0.0, "site_moments_μB": {"Sc": [0.06, -0.06, 0.0], "Ti": [0.68, -0.68]}, "list_of_orders": [{"order": "the ground state's order (spins opposed in 1/4 of the Ti–Ti pairs at 2.76 Å and none at 7.32 Å)", "energy_meV_per_magnetic_atom": -2.0}, {"order": "parallel spins", "energy_meV_per_magnetic_atom": 0}, {"order": "spins opposed in none of the Ti–Ti pairs at 2.76 Å and all at 7.32 Å", "energy_meV_per_magnetic_atom": 2.5}, {"order": "spins opposed in half of the Ti–Ti pairs at 2.76 Å and none at 7.32 Å (0.5 μB on Ti)", "energy_meV_per_magnetic_atom": 12.5}]}, "structure": {"origin_choice": 2, "cell": {"a": 3.904, "c": 7.318}, "sites": [["Sc", "2c", 0.25, 0.25, 0.3454], ["Ti", "2a", 0.75, 0.25, 0], ["Ge", "2c", 0.25, 0.25, 0.7364]], "relaxed_in": "r²SCAN", "starting_structure": "a calculated one from the Open Quantum Materials Database"}, "ground_state": {"method": "r²SCAN", "program": "dft", "energy_above_hull_meV_per_atom": 0}, "notes_on_the_results": {"notes": ["By their coarse meshes of k-points, the list's energies can be several meV off.", "The magnetic order is undecided, since the lowest states are too close to rank with confidence. One of them has a net moment of 0.5 μB per formula unit, and the values are for another. Spins are opposed in 1/4 of the Ti–Ti pairs at 2.76 Å and in half at 3.90 Å. The spins form (110) layers 2.8 Å apart, two up and two down.", "This is the lowest state found from 11 collinear starts. The list's distances and energies, per Ti, are from rougher runs with fewer k-points, on the structure relaxed from parallel spins. With the two compared states relaxed and with the full k-points, this state lies 3.2 meV per Ti below parallel spins. The list leaves out further states, from +15.5 up.", "In its magnetic order, a distortion shifts atoms by up to 0.02 Å, which is averaged out in the structure that is given."]}}